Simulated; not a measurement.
{"material": "amorphous HfSiO₄", "defect": "F in place of O", "method": "These results are calculated by density functional theory, in the hybrid HSE06 unless a key names another functional. The film is modelled by 6 periodic cells, with no surface, which were chosen from 8 for a low energy, a wide gap and few dangling bonds. First the learned potential PET-MAD-S 1.6 quenched them from the melt at about 70 K/ps, with springs to keep hot anions from pairing. r²SCAN then aged each by keeping whichever of over 100 local disturbances lowered it, and r²SCAN+rVV10 relaxed it to zero stress. Plain r²SCAN then relaxed its atoms once more. Each site is a random O atom of a cell. The film only relaxes about the defect, and isn't melted or annealed with it, so an impurity that was there during growth may be bonded otherwise. Our plane-wave PAW DFT code relaxed each charge at fixed volume and spin, first in r²SCAN (500 eV) from distorted starts and from the neighbouring charges' structures, and then in HSE06 (450 eV) from the best of those, at Γ. Spin–orbit coupling and zero-point motion are left out. Charged cells have Kumagai and Oba's correction, and vertical levels that of Gake et al., both in our own code, with the film's dielectric constants from perturbation theory in r²SCAN, at Γ in one to three of its cells. A carrier that is trapped away from the defect gets a point charge of its own, even in a neutral cell. With a distant carrier the correction is rough, and can be off by more than the error stated below.", "known_error": "In our tests, mostly on vacancies, H and main-group guests in oxides and nitrides, a site's thermodynamic level in HSE06 moved by 0.05 eV in VASP at the same structures (root mean square), by 0.2 in a cell four times as large, and by 0.2 with 60% more starts, which moved a mean of six sites by 0.1. Most hardly moved, and a few by 1 eV or more. Those starts moved HSE06's vertical levels by 0.4 eV, and formation energies in both HSE06 and r²SCAN by 0.2, apart from two sites in Si₃N₄. Where we compared them, HSE06's gaps of such cells lay from about 1.5 eV under measured ones (SiO₂ and AlN) to about 1 over (Nb₂O₅), so whether a level near an edge is in a real film's gap isn't settled.", "check_against_measurements": "In HSE06, eleven vertical levels in amorphous oxides were 0.9 eV from measured absorption, photoemission and detrapping energies (root mean square), which misses our bar of 0.6, though an absorption also has the attraction that these leave out. The error in a change was 1.2 eV, against 2.1 for predicting none. HSE06's thermodynamic levels in two silicate glasses failed against redox potentials in melts: under 80% of pairs were in order, and changes were worse than predicting none. A melt compensates each charge and these cells don't, and the errors follow the defect's charge, by about 1 eV for each unit.", "definitions": "A level is the Fermi level at which two relaxed charges are equal in energy, whatever barrier lies between them. A vertical level keeps the atoms of its first charge, and has no attraction between electron and hole. Each method's edges are its own highest filled and lowest empty levels of the same cell with nothing added. They can be tail states, and they and the film's own traps can lie on the miscoordinated atoms that a fast quench leaves. U is the level at which a charge gains an electron less that at which it loses one. It is given only at sites where every carrier is on or beside the defect, so its mean needn't be the difference of the mean levels. A carrier counts as spread if under about half of it lies in a sphere of 15 atoms' volume. So small a cell can't hold a shallow, hydrogen-like state. A state with no unpaired electron is spin-restricted. Each method has its own state of each charge, which is the lowest that it found, except that one with a spread carrier has to be 0.7 eV lower to count, and one with a carrier trapped elsewhere 0.5 eV. Charges that weren't tried can be lower, as the film itself can trap further carriers. A bond is any contact within 0.45 Å of the covalent radii's sum that no third atom bridges at over 80°. But two cations, or two anions, that have two N or O neighbours in common count as bonded only if they share a filled orbital near the gap. Formation energies have the Fermi level at the method's own valence edge, and exchange atoms with F₂ molecules and O₂ molecules. They leave out what the glass itself gained, where undoing the defect shows a gain. An atom's spin or share is that in its Voronoi cell. Where a state lists contacts between the film's cations, two that have an N or O neighbour in common appear only if they share a filled orbital near the gap. A real bond can be missing from that list.", "charges_tried": ["+1", "0", "−1"], "site": "2 of 6", "place_angstrom": [9.74, 5.62, 2.14], "bonds_of_the_O_that_was_there_in_r2scan": "Si at 1.66, Si at 1.71, Hf at 2.27 Å", "the_host_cells_atoms_by_number_of_bonds_in_r2scan": {"Hf": {"5": 3, "6": 8, "7": 5, "8": 2}, "O": {"2": 35, "3": 32, "4": 5}, "Si": {"4": 18}}, "structure_before_relaxing_made_from_the_r2scan_host": {"lattice_angstrom": [[11.216, -0.168, -0.146], [-0.168, 11.274, -0.493], [-0.139, -0.49, 11.715]], "positions_angstrom": {"Hf1": [1.93, 1.25, 8.39], "Hf2": [2.91, 9.06, 1.54], "Hf3": [10.09, 8.39, 4.92], "Hf4": [0.16, 4.84, 1.02], "Hf5": [9.53, 5.81, 10.0], "Hf6": [2.87, 10.13, 9.76], "Hf7": [6.29, 4.38, 2.33], "Hf8": [3.73, 6.86, 9.02], "Hf9": [10.75, 9.46, 1.72], "Hf10": [5.75, 0.67, 1.84], "Hf11": [1.45, 8.65, 7.02], "Hf12": [9.83, 2.53, 3.53], "Hf13": [9.43, 9.12, 8.58], "Hf14": [6.83, 5.53, 8.17], "Hf15": [1.08, 7.36, 10.75], "Hf16": [6.08, 7.21, 0.32], "Hf17": [0.97, 0.13, 5.03], "Hf18": [6.47, 8.53, 9.3], "O19": [7.27, 0.01, 6.18], "O20": [1.06, 9.47, 5.3], "O21": [1.35, 10.7, 2.19], "O22": [5.61, 6.73, 10.04], "O23": [9.31, 8.12, 2.23], "O24": [11.22, 6.27, -0.28], "O25": [7.49, 9.39, 7.6], "O26": [4.58, 8.04, 1.12], "O27": [2.6, 1.83, 1.89], "O28": [9.45, 2.21, 8.17], "O29": [4.78, 4.81, 3.42], "O30": [7.71, 4.03, 3.76], "O31": [6.89, 4.81, 6.34], "O32": [3.09, 2.79, 7.92], "O33": [0.94, 1.02, 6.74], "O34": [7.64, 3.45, 0.33], "O35": [2.51, 5.75, 4.5], "O36": [10.19, -0.3, 8.95], "O37": [7.93, 9.89, 9.94], "O38": [8.47, 1.25, 4.09], "O39": [7.17, 4.47, 9.86], "O40": [9.7, 3.88, 11.03], "O41": [3.83, 0.64, 9.33], "O42": [7.16, 6.43, 2.04], "O43": [5.62, 9.14, 5.75], "O44": [0.48, 1.97, 9.48], "O45": [6.55, 2.37, 5.43], "O46": [9.89, 2.95, 1.48], "O47": [4.76, 4.96, 8.35], "O48": [11.25, 4.01, 7.08], "O49": [0.69, 6.78, 6.68], "O50": [2.0, 0.77, -0.49], "O51": [8.05, 7.11, 8.97], "O52": [5.71, 2.35, 10.27], "O53": [11.26, 1.35, 3.76], "O54": [1.95, -0.84, 8.53], "O55": [7.51, 0.28, 1.08], "O56": [3.42, 7.96, 6.87], "O57": [9.55, 10.2, 0.39], "O58": [0.28, 7.05, 3.86], "O59": [8.51, 6.8, -0.02], "O60": [8.97, 4.82, 8.13], "O61": [2.76, 0.8, 4.42], "O62": [4.92, 6.66, 5.15], "O63": [4.0, 4.26, 5.93], "O64": [10.4, 7.92, 9.88], "O65": [4.52, 8.95, 9.31], "O66": [2.79, 6.28, 10.58], "O67": [2.41, 8.95, 11.32], "O68": [0.91, 8.43, 1.08], "O69": [9.02, 3.35, 5.86], "O70": [3.8, 10.9, 1.83], "O71": [0.2, 5.91, 9.16], "O72": [5.77, 7.29, 7.58], "O73": [6.1, 0.27, 3.76], "O74": [1.98, 8.13, 9.0], "O75": [10.45, 9.96, 3.64], "O76": [1.57, 5.7, 2.08], "O77": [9.32, 1.36, 10.7], "O78": [4.89, 0.57, -0.14], "O79": [2.42, 5.34, 7.86], "O80": [9.3, 6.49, 4.73], "O81": [10.82, 4.25, 3.93], "O82": [3.54, 2.85, -0.38], "O83": [6.97, 9.04, -0.13], "O84": [8.25, 8.99, 5.14], "O85": [5.72, 2.57, 1.97], "O86": [-0.79, 8.85, 7.06], "O87": [5.74, 5.06, 0.31], "O88": [2.63, 7.98, 3.17], "O89": [1.11, 3.29, 0.37], "Si90": [7.08, 0.92, 4.85], "Si91": [2.23, 2.15, 0.32], "Si92": [10.29, 5.73, 3.76], "Si93": [9.19, 3.06, 0.0], "Si94": [7.47, 3.69, 5.36], "Si95": [4.91, 7.8, 6.26], "Si96": [8.21, -0.95, 0.35], "Si97": [8.7, 6.79, 1.59], "Si98": [3.6, 4.21, 7.48], "Si99": [6.42, 3.61, 10.97], "Si100": [4.05, 5.35, 4.75], "Si101": [7.13, 9.71, 6.02], "Si102": [10.17, 1.27, 9.29], "Si103": [1.81, 6.64, 3.36], "Si104": [4.61, 1.87, -1.09], "Si105": [2.7, 0.56, 2.85], "Si106": [0.77, 5.55, 7.69], "Si107": [9.69, 3.58, 7.34], "F108": [9.74, 5.62, 2.14]}}, "gap_in_hse06_ev": 6.01, "gap_in_r2scan_ev": 4.84, "levels": [{"charges": "+1/0", "above_valence_edge_in_hse06_ev": 5.59, "below_conduction_edge_in_hse06_ev": 0.42, "above_valence_edge_in_r2scan_ev": 4.76, "notes_on_hse06": ["Here the spin changes on the atoms beside the F, and hardly on the F itself."]}, {"charges": "0/−1", "above_valence_edge_in_hse06_ev": 4.55, "below_conduction_edge_in_hse06_ev": 1.46, "above_valence_edge_in_r2scan_ev": 3.68, "notes_on_hse06": ["Here the spin changes on the atoms beside the F, and hardly on the F itself."]}, {"charges": "+1/−1", "above_valence_edge_in_hse06_ev": 5.07, "below_conduction_edge_in_hse06_ev": 0.94, "above_valence_edge_in_r2scan_ev": 4.22}], "vertical_levels": [{"from_charge": "0", "to_charge": "+1", "above_valence_edge_in_hse06_ev": 3.54, "below_conduction_edge_in_hse06_ev": 2.47}, {"from_charge": "−1", "to_charge": "0", "above_valence_edge_in_hse06_ev": 2.53, "below_conduction_edge_in_hse06_ev": 3.48}], "u_by_charge_in_hse06_ev": {"0": -1.04}, "states_in_hse06": [{"charge": "+1", "unpaired_electrons": 0, "lowest_of_the_charges_tried_at_fermi_levels": "below 5.07 eV", "formation_energy_in_hse06_ev": -3.33, "formation_energy_in_r2scan_ev": -2.54, "correction_included_in_hse06_ev": 0.14, "bonds_of_the_added_F": "Si at 1.63, Hf at 2.30 Å", "other_minima": [{"uncorrected_energy_over_this_in_hse06_ev": 0.08, "unpaired_electrons": 0}], "unpaired_electrons_tried_in_either_method": [0], "starts": {"HSE06": 2, "r²SCAN": 10}, "largest_force_ev_per_angstrom": 0.03, "relaxed_positions_of_atoms_that_moved_over_0.15_angstrom": {"Hf3": [9.7, 8.36, 4.72], "Hf11": [1.45, 8.79, 6.93], "Hf12": [9.9, 2.65, 3.65], "Hf13": [9.42, 9.07, 8.43], "Hf17": [1.12, 0.21, 5.07], "O20": [1.7, 9.74, 5.34], "O23": [9.4, 8.02, 2.47], "O27": [2.58, 1.85, 1.73], "O28": [9.25, 2.07, 8.29], "O37": [8.02, 9.76, 9.9], "O43": [5.41, 9.22, 5.89], "O46": [10.02, 3.06, 1.54], "O48": [11.17, 3.71, 7.31], "O49": [0.46, 6.22, 6.48], "O50": [2.04, 0.91, -0.71], "O56": [3.33, 7.77, 6.9], "O57": [9.49, 10.03, 0.49], "O58": [0.36, 7.1, 4.15], "O61": [2.79, 0.99, 4.29], "O73": [6.21, 0.21, 3.68], "O75": [10.66, 9.88, 3.76], "O76": [1.44, 5.77, 2.14], "O77": [9.39, 1.3, 10.84], "O80": [9.4, 6.42, 5.07], "O81": [10.89, 4.31, 4.26], "O82": [3.65, 2.89, -0.48], "O84": [7.91, 8.93, 5.01], "O86": [-0.71, 8.83, 6.8], "O89": [1.24, 3.43, 0.21], "Si91": [2.31, 2.24, 0.17], "Si92": [10.85, 5.75, 4.93], "Si101": [6.95, 9.74, 6.01], "Si106": [0.69, 5.27, 7.78], "Si107": [9.57, 3.42, 7.47], "F108": [9.66, 5.56, 1.98]}}, {"charge": "0", "unpaired_electrons": 1, "carriers": "on or beside the defect", "formation_energy_in_hse06_ev": 2.26, "formation_energy_in_r2scan_ev": 2.22, "bonds_of_the_added_F": "Si at 1.59 Å", "atoms_with_most_spin": [{"atom": "Hf4", "spin": 0.67, "from_the_added_atom_angstrom": 2.8, "bonds": "O at 1.96, O at 1.96, O at 2.03, O at 2.17 Å"}], "other_minima": [{"uncorrected_energy_over_this_in_hse06_ev": 0.09, "unpaired_electrons": 1}], "unpaired_electrons_tried_in_either_method": [1], "starts": {"HSE06": 2, "r²SCAN": 22}, "largest_force_ev_per_angstrom": 0.02, "relaxed_positions_of_atoms_that_moved_over_0.15_angstrom": {"Hf3": [10.05, 8.52, 4.83], "Hf4": [0.62, 4.91, 0.64], "Hf12": [9.87, 2.68, 3.65], "O23": [9.51, 7.98, 2.36], "O24": [11.09, 6.47, -0.27], "O27": [2.84, 1.73, 1.9], "O28": [9.36, 2.1, 8.36], "O38": [8.57, 1.32, 4.27], "O40": [9.85, 3.85, 11.14], "O46": [9.71, 2.76, 1.68], "O48": [11.22, 3.74, 7.36], "O49": [0.49, 6.26, 6.46], "O53": [11.34, 1.5, 3.81], "O57": [9.49, 10.06, 0.4], "O58": [0.43, 7.02, 4.03], "O69": [8.97, 3.31, 6.05], "O75": [10.44, 10.08, 3.53], "O76": [1.71, 5.83, 1.98], "O77": [9.42, 1.31, 10.87], "O80": [9.49, 6.6, 5.03], "O81": [10.85, 4.31, 4.35], "O86": [-0.7, 8.73, 7.05], "O89": [1.02, 2.99, 0.56], "Si91": [2.26, 2.02, 0.39], "Si92": [10.86, 5.79, 4.89], "Si93": [9.31, 3.04, 0.15], "Si102": [10.19, 1.18, 9.43], "Si106": [0.72, 5.32, 7.78], "Si107": [9.62, 3.46, 7.54], "F108": [9.55, 5.45, 2.02]}}, {"charge": "−1", "unpaired_electrons": 0, "carriers": "on or beside the defect", "lowest_of_the_charges_tried_at_fermi_levels": "above 5.07 eV", "formation_energy_in_hse06_ev": 6.8, "formation_energy_in_r2scan_ev": 5.9, "correction_included_in_hse06_ev": 0.18, "bonds_of_the_added_F": "Hf at 1.96 Å", "shortest_new_or_shortened_unbridged_contacts_between_the_films_cations": ["Hf16–Si97 at 2.49 Å"], "other_minima": [{"uncorrected_energy_over_this_in_hse06_ev": 0.25, "unpaired_electrons": 0}], "unpaired_electrons_tried_in_either_method": [0, 2], "starts": {"HSE06": 2, "r²SCAN": 28}, "largest_force_ev_per_angstrom": 0.027, "relaxed_positions_of_atoms_that_moved_over_0.15_angstrom": {"Hf3": [9.71, 8.28, 4.69], "Hf11": [1.45, 8.8, 6.95], "Hf12": [9.88, 2.67, 3.63], "Hf13": [9.45, 9.05, 8.44], "O20": [1.73, 9.78, 5.38], "O23": [9.47, 7.98, 2.54], "O28": [9.28, 2.08, 8.32], "O29": [4.9, 4.73, 3.48], "O37": [8.08, 9.75, 9.9], "O42": [7.28, 6.17, 2.09], "O43": [5.42, 9.22, 5.86], "O48": [11.19, 3.73, 7.38], "O49": [0.53, 6.21, 6.48], "O56": [3.33, 7.76, 6.87], "O57": [9.38, 9.93, 0.56], "O58": [0.4, 7.03, 4.14], "O59": [8.64, 6.93, 0.04], "O61": [2.78, 0.99, 4.34], "O69": [8.97, 3.26, 6.01], "O75": [10.68, 9.85, 3.8], "O77": [9.38, 1.29, 10.83], "O80": [9.46, 6.35, 5.14], "O81": [10.98, 4.21, 4.39], "O83": [6.69, 9.19, -0.37], "O84": [7.92, 8.86, 5.01], "O86": [-0.68, 8.81, 6.8], "Si92": [10.9, 5.69, 4.94], "Si97": [8.22, 7.45, 1.58], "Si101": [6.97, 9.7, 6.0], "Si106": [0.72, 5.3, 7.81], "Si107": [9.59, 3.44, 7.52], "F108": [9.99, 5.39, 2.14]}}]}